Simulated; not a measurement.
{"formula": "Sr4CaYCu4Ga2O14", "space_group": "C2", "property": "Bader charges", "method": {"name": "r²SCAN, with Bader's analysis of the density", "program": "our DFT code", "known_error": "In our tests on over 100 crystals, our DFT code's and VASP's mean charges of an element differed by 0.01 e in the median, and by about 0.3 e at most, in perchlorates, where our DFT code's match a calculation with all the electrons."}, "notes": ["Sites are numbered by element in the order of the structure's list, and are given only where an element's atoms differ by 0.05 e or more.", "A Bader charge is not an oxidation state: in a salt it's usually smaller, and in an alloy it also counts how the atoms share the space.", "Our own script averages the atoms' charges, and gives any maximum of the density on a bond between two like atoms of a non-metal or metalloid to those atoms.", "Electrons between the atoms, as in an electride, count as an atom's unless the density has a maximum there.", "The remaining notes are on the crystal's structure and ground state.", "Without a U, r²SCAN can turn an insulating oxide or halide with moments into a metal.", "r²SCAN can give a metal moments that are too large, or that the real one lacks, and can choose the wrong order."], "structure": {"cell": {"a": 23.675, "b": 5.33, "c": 5.417, "beta": 103.24}, "sites": [["Sr", "4c", 0.1496, 0, 0.1378], ["Sr", "4c", 0.1514, 0.4999, 0.6653], ["Ca", "2a", 0, 0.0015, 0], ["Y", "2b", 0, 0.5015, 0.5], ["Cu", "4c", 0.0729, 0.0019, 0.5731], ["Cu", "4c", 0.0728, 0.502, 0.0739], ["Ga", "4c", 0.2499, 0.4565, 0.3202], ["O", "4c", 0.0635, 0.2546, 0.8113], ["O", "4c", 0.0635, 0.7465, 0.8082], ["O", "4c", 0.0661, 0.2569, 0.322], ["O", "4c", 0.0661, 0.7481, 0.3209], ["O", "4c", 0.1762, 0.0194, 0.7164], ["O", "4c", 0.1758, 0.5221, 0.1399], ["O", "4c", 0.2492, 0.1037, 0.3621]], "relaxed_in": "r²SCAN", "starting_structure": "a calculated one from the Materials Project"}, "values": {"mean_charges_e": {"Sr": 1.61, "Ca": 1.58, "Y": 2.23, "Cu": 1.12, "Ga": 1.84, "O": -1.32}, "charges_of_unlike_sites_e": {"O1": -1.25, "O2": -1.25, "O3": -1.25, "O4": -1.25, "O5": -1.4, "O6": -1.4, "O7": -1.4}, "mean_basin_volumes_Å3": {"Sr": 16.1, "Ca": 10.8, "Y": 11.8, "Cu": 9.6, "Ga": 9.7, "O": 13.4}}, "ground_state": {"method": "r²SCAN", "program": "our DFT code", "energy_above_hull_meV_per_atom": 5, "magnetic_order": "antiferromagnetic"}, "run_times": {"this_property": ["Our DFT code, r²SCAN single point with Bader charges (26 atoms, 320 k-points, spin-polarised): 7.2 min on 16 vCPUs (AMD EPYC)."]}}